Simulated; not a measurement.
{"formula": "Ti4ZnGe7", "space_group": "I-4m2", "property": "Bader charges", "method": {"name": "r²SCAN, with Bader's analysis of the density", "program": "our DFT code", "known_error": "In our tests on over 100 crystals, our DFT code's and VASP's mean charges of an element differed by 0.01 e in the median, and by about 0.3 e at most, in perchlorates, where our DFT code's match a calculation with all the electrons."}, "notes": ["Sites are numbered by element in the order of the structure's list, and are given only where an element's atoms differ by 0.05 e or more.", "A Bader charge is not an oxidation state: in a salt it's usually smaller, and in an alloy it also counts how the atoms share the space.", "Our own script averages the atoms' charges, and gives any maximum of the density on a bond between two like atoms of a non-metal or metalloid to those atoms.", "Electrons between the atoms, as in an electride, count as an atom's unless the density has a maximum there."], "values": {"mean_charges_e": {"Ti": 1.29, "Zn": -0.05, "Ge": -0.73}, "charges_of_unlike_sites_e": {"Ge1": -0.66, "Ge2": -0.49, "Ge3": -0.52, "Ge4": -0.92, "Ge5": -0.8}, "mean_basin_volumes_Å3": {"Ti": 10.7, "Zn": 14.1, "Ge": 19.1}}, "structure": {"cell": {"a": 3.657, "c": 28.493}, "sites": [["Ti", "4e", 0, 0, 0.1777], ["Ti", "4f", 0, 0.5, 0.0758], ["Zn", "2a", 0, 0, 0], ["Ge", "2b", 0, 0, 0.5], ["Ge", "2c", 0, 0.5, 0.25], ["Ge", "2d", 0, 0.5, 0.75], ["Ge", "4e", 0, 0, 0.3471], ["Ge", "4f", 0, 0.5, 0.588]], "relaxed_in": "r²SCAN", "starting_structure": "a calculated one, made by putting other elements into a structure from the Materials Project or the Crystallography Open Database and relaxing it with the learned potential PET-OMat"}, "ground_state": {"method": "r²SCAN", "program": "our DFT code", "energy_above_hull_meV_per_atom": 31, "magnetic_order": "none"}, "run_times": {"this_property": ["Our DFT code, r²SCAN single point with Bader charges (12 atoms, 484 k-points): 67 s on 4 vCPUs (AMD EPYC)."]}}